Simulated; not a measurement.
{"formula": "SrIrGa2", "space_group": "R-3m", "property": "Mössbauer parameters", "of": {"nucleus": "193Ir"}, "method": {"name": "r²SCAN", "program": "dft", "known_error": "These runs use's own PAW data, which differ from the ground state's."}, "notes": ["Spin–orbit coupling is left out, which can move the gradients at and beside Ir. In our tests it moved some heavy elements' by next to nothing, and Bi's in Bi₂Se₃ by over half.", "The line was fitted to shifts from −2.26 to +0.26 mm/s, so one outside that range may be further off."], "values": {"sites": {"Ir": {"isomer_shift_mm_per_s": 0.31, "quadrupole_splitting_mm_per_s": 2.06, "Vzz_1e21_V_per_m2": 13.3, "asymmetry": 0, "Vzz_axis": "along c"}}}, "structure": {"cell": {"a": 4.275, "c": 16.551}, "sites": [["Sr", "3a", 0, 0, 0], ["Ir", "3b", 0, 0, 0.5], ["Ga", "6c", 0, 0, 0.202]], "relaxed_in": "r²SCAN", "starting_structure": "a calculated one from the Alexandria database"}, "ground_state": {"method": "r²SCAN", "program": "dft", "energy_above_hull_meV_per_atom": 31, "magnetic_order": "none"}, "notes_on_the_results": {"notes": ["The parameters are for atoms at rest. Velocities are for the γ ray of 73 keV. The splitting has the sign of eQVzz, for the ground level's tabulated quadrupole moment Q of +751 mb (Stone, IAEA, INDC(NDS)-0833, 2021).", "By Löwdin's projections in the DFT code, Ir's d orbitals hold 8.11 electrons, and dxy + dx²−y² − (dxz + dyz)/2 − dz² is −0.06, with z along the axis of Vzz. These counts move charge from anions to cations, so they compare only between sites with like neighbours, and to about 0.03 electron. A positive imbalance makes Vzz more positive, but uneven p orbitals, which aren't counted, often outweigh it.", "The isomer shift is against Ir metal, from the density at the nucleus by a straight line that is fitted to the measured shifts of 7 sites. So few sites make the known error itself unsure, and five of them are complex ions, which we calculated in salts of our own choice."]}, "run_times": {"this_property": ["r²SCAN single point with electric field gradients (4 atoms, 12,544 k-points): 41 s on 4 vCPUs (Intel Xeon).", "r²SCAN single point with electric field gradients on a coarser k-mesh as a check (4 atoms, 5,324 k-points): 50 s on 4 vCPUs (Intel Xeon).", "r²SCAN single point (4 atoms, 2,560 k-points): 23 s on 4 vCPUs (AMD EPYC).", "Together these used 7.6 vCPU-minutes."]}}